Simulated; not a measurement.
{"formula": "Rb2NaRhF6", "space_group": "Fm-3m", "property": "Seebeck coefficient against doping and temperature", "of": {"carriers": "holes"}, "method": {"name": "Boltzmann equation at a constant relaxation time, on r²SCAN's bands with spin–orbit coupling", "program": "The DFT code and BoltzTraP2 26.3.1", "known_error": "In our only tests with gaps over 1 eV in r²SCAN, on three oxides and TiCoSb, whose gaps reach 2.2 eV, it fell short of all 14 measured coefficients, typically by a third."}, "notes": ["BoltzTraP2 interpolated the bands from 30 k-points that symmetry leaves distinct, and misses further points near the edges by about 1 meV.", "Each mass is that of one parabolic band with as many holes and the same conductivity or Seebeck coefficient.", "While one sign of carrier conducts, the coefficient depends on how the relaxation time changes with energy, and not on its length. The second set of values has scattering in proportion to the density of states, which in doped crystals missed measurements by more, nearly always falling short, and sometimes had the wrong sign.", "Doping only moves the Fermi level in the static crystal's bands, which is crude at 10²¹ per cm³. Phonon drag and polarons are left out, and whether the crystal can be so doped or so heated isn't calculated.", "The remaining notes are on the crystal's structure and ground state.", "In our tests on compounds of Rh, Ir, Pd, Pt or Au with oxygen or a halogen, the gap in r²SCAN was typically 30 to 50% narrower than HSE06's, which may itself be too wide."], "caution": "Some of these results are doubtful; see the notes after them.", "values": {"net_doping_per_cm3": [1e+18, 1e+19, 1e+20, 1e+21], "seebeck_coefficient_microvolt_per_K": {"300 K": [812, 614, 415, 213], "600 K": [835, 636, 438, 236], "900 K": [860, 662, 464, 264]}, "seebeck_coefficient_with_scattering_by_density_of_states_microvolt_per_K": {"300 K": [814, 616, 418, 221], "600 K": [849, 651, 452, 252], "900 K": [868, 670, 471, 271]}, "conductivity_over_relaxation_time_1e18_per_ohm_m_s": {"300 K": [0.00085, 0.0085, 0.084, 0.78], "600 K": [0.00048, 0.0048, 0.048, 0.45], "900 K": [0.00035, 0.0035, 0.034, 0.33]}, "fermi_level_below_the_valence_band_top_eV": {"300 K": [-0.21, -0.15, -0.09, -0.03], "600 K": [-0.45, -0.33, -0.21, -0.09], "900 K": [-0.7, -0.52, -0.34, -0.16]}, "conductivity_mass_in_electron_masses": {"300 K": [33, 33, 34, 36], "600 K": [58, 58, 59, 62], "900 K": [81, 81, 82, 86]}, "seebeck_mass_in_electron_masses": {"300 K": [12, 12, 12, 11], "600 K": [7.0, 7.0, 7.0, 6.5], "900 K": [5.7, 5.7, 5.7, 5.5]}, "highest_power_factor_over_relaxation_time_1e10_W_per_m_K2_s": {"300 K": 3.5, "600 K": 2.5, "900 K": 2.3}, "doping_at_that_power_factor_per_cm3": {"300 K": 1e+21, "600 K": 1e+21, "900 K": 1e+21}, "seebeck_coefficient_at_that_power_factor_microvolt_per_K": {"300 K": 213, "600 K": 236, "900 K": 264}, "gap_of_these_bands_eV": 2.5}, "structure": {"cell": {"a": 8.467}, "sites": [["Rb", "8c", 0.25, 0.25, 0.25], ["Na", "4a", 0, 0, 0], ["Rh", "4b", 0.5, 0.5, 0.5], ["F", "24e", 0.2653, 0, 0]], "relaxed_in": "r²SCAN", "starting_structure": "a measured one from the Crystallography Open Database"}, "ground_state": {"method": "r²SCAN", "program": "dft", "energy_above_hull_meV_per_atom": 0, "magnetic_order": "none"}, "notes_on_the_results": {"notes": ["The holes are so heavy that they may hop rather than move in bands, which the calculation assumes.", "The bands have a gap of 2.50 eV, against a gap of 2.60 eV without spin–orbit coupling.", "Within 0.3 eV of their top, the valence bands have maxima at X (3 valleys), at X (3 valleys, 0.20 eV lower) and at W (one valley, 0.29 eV lower). Valleys with a barrier of under 15 meV between them count as one.", "The highest power factor is sought among the dopings of 10¹⁷ to 10²¹ per cm³ that give the coefficient the carriers' own sign, and leave the Fermi level within 0.5 eV of the gap. At 300, 600 and 900 K it is still rising at one of those limits."]}, "run_times": {"this_property": ["r²SCAN+SOC single point with band energies, 2 runs (10 atoms, 4×4×4 k-mesh): 7 s (bands at 20 k-points) and 7 s (bands at 34 k-points) on 16 vCPUs (Intel Xeon).", "BoltzTraP2, band interpolation and Boltzmann transport (10 atoms, 5 bands, 30 irreducible k-points): 6 s on 4 vCPUs (AMD EPYC).", "BoltzTraP2, band interpolation and search for valleys (10 atoms, 5 bands, 30 irreducible k-points): 3 s on 4 vCPUs (AMD EPYC).", "Together these used 4.3 vCPU-minutes."]}}